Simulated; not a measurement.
{"material": "A free film of α-PbO₂-type (Pbcn) SnO2 with (001) faces, 6 layers of cations thick, at its crystal's own lattice, bare", "series": ["A free film of a compound in the phase α-PbO₂-type (Pbcn) with (001) faces, 6 layers of cations thick, at its crystal's own lattice, bare. What changes is the compound.", "A free film of SnO2, about 1.5 nm thick, at its crystal's own lattice, bare. What changes is the phase and its face.", "A free film of α-PbO₂-type (Pbcn) SnO2 with (001) faces, at its crystal's own lattice, bare. What changes is the thickness."], "method": "Plane-wave PAW DFT in VASP 6.6.1, with static nuclei and a 600 eV cutoff, on a neutral periodic film of Sn12O24 with 14 Å of vacuum and a dipole correction. It was cut from the crystal's r²SCAN+rVV10 structure (indexed on a cell of 4.724, 5.730 and 5.230 Å at 90.0°, 90.0° and 90.0°), with a face of 4.724 × 5.730 Å at 90.0°. Energies are on a 2×3 k-mesh that is shifted off Γ. Levels are on a 4×4 one with Γ, which can miss a band's edge, and so are HSE06's energies, as differences from r²SCAN+rVV10's. One-shot HSE06 is HSE06's energy and levels on r²SCAN+rVV10's orbitals, without self-consistency. There is no vibrational energy, substrate or electrode. The learned potential PET-MAD, with an electrostatic term of ours, relaxed 178 arrangements of a face on 1 cut between the layers of cations, with the inside held, and then 10 whole films. It also relaxed 14 starts made from the forms that like films take at another thickness or strain, in a smaller cell or in a like compound. This film comes from such a start. With steps from PET-MAD, r²SCAN+rVV10 relaxed 3 structures, and this is the lowest that keeps the phase. The others ended +0.08 and +0.16 eV from it. No larger cell was searched, and no other phase unless this film or a like one fell into it. Every atom was free, with no symmetry. The other functionals' values are single points on that structure and on its crystal's. By our own marks, a film keeps its phase if at most a twentieth of its middle layers' bonds break, as few are new, and as vectors they lie within 0.35 Å of the crystal's on average. A bond that moves by over 1.2 Å counts as broken.", "known_errors": ["r²SCAN+rVV10's bare surface energies, as means over Wulff shapes, against 17 measured on oxides, nearly all by calorimetry on powders: 28% off on average (our mark is 25%), and 7 are too large in size; the changes between them are 79% off (mark 50%), and 37 of 49 go the right way. This missed our marks. The measurements disagree too: monoclinic ZrO2 has 3.45 J/m² by its heat of solution (Radha et al., 2009), and 1.93 by that of adsorbing water (Drazin and Castro, 2015).", "r²SCAN+rVV10's shifts of the outer atoms, against 18 from diffraction on TiO2, Al2O3, MgO and ZnO: 64% off on average (our mark is 40%), and 12 are too large in size; 16 of 18 have the right sign. This missed our marks.", "The crystals' ionisation energies in HSE06, one-shot or self-consistent, against 9 from photoemission on oxides and GaN: 7% off on average (our mark is 10%), and 3 are too large in size; the changes between them are 71% off (mark 50%), and 24 of 27 go the right way. This missed our marks.", "A search with twice the effort, from another seed, found a lower form, by over 0.02 J/m², in 0 of 40 bare films that keep their phase. The largest gain was 0.00 J/m², or 0% of their mean surface energy.", "The records give the forms so found, but a film with no such start may have missed as much.", "In PBEsol, Quantum ESPRESSO's energies for each area differ from VASP's by 1.1% on average, in 82 of our bare films.", "On average over the 16 of our bare SnO2 films that had both, one-shot HSE06 differs from self-consistent HSE06 by 1.1% in the energy for each area, +0.05 eV (+0.6%) in the ionisation energy and +0.01 eV (+0.5%) in the gap."], "thickness_at_the_crystal's_density_nm": 1.57, "r²SCAN+rVV10_phase": "Of the 36 bonds that its middle has as cut, it has broken 0, and it has made 0 new. As vectors they lie 0.08 Å from the crystal's. The coordination there is 6.0. So it keeps its phase.", "energies": {"about": "The film's energy over that of its crystal, for the area of its two faces, so it's their mean.", "surface_energy_J_per_m2": {"r²SCAN+rVV10": 1.893, "r²SCAN": 1.66, "PBEsol": 1.51, "LDA": 1.768, "one-shot HSE06": 1.555, "spread_as_percent_of_the_main_value": 20}, "the_compound's_usual_phase": "rutile (P4₂/mnm)", "the_film's_energy_over_that_phase's_crystal_meV_per_cation": {"r²SCAN+rVV10": 574.4, "r²SCAN": 518.0, "PBEsol": 467.6, "LDA": 534.6, "one-shot HSE06": 497.4}, "its_own_crystal's_part_of_that_meV_per_cation": {"r²SCAN+rVV10": 41.3, "r²SCAN": 50.4, "PBEsol": 42.4, "LDA": 36.8, "one-shot HSE06": 59.5}}, "r²SCAN+rVV10_stress": {"about": "The film's stress beyond its crystal's, as the mean of its two faces. It's positive where a face would shrink, and x is along the cell's first axis.", "surface_stress_N_per_m": {"xx": 2.85, "yy": 2.59, "xy": 0.0}}, "levels_eV": {"the_top's_vacuum_over_the_bottom's": {"r²SCAN+rVV10": 0.0, "r²SCAN": 0.0, "PBEsol": 0.0, "LDA": 0.0}, "about_the_edges": "Against the vacuum beside each face. The film's own edges are its last filled and first empty levels, wherever in the film they lie. The crystal's edges are those of the bulk, placed by the mean potential at the middle layers' cations, so they leave out surface states and confinement.", "the_film's_own_edges": {"r²SCAN+rVV10": {"top": {"ionisation_energy": 7.54, "electron_affinity": 6.3}, "bottom": {"ionisation_energy": 7.54, "electron_affinity": 6.3}, "gap": 1.24}, "one-shot HSE06": {"top": {"ionisation_energy": 8.4, "electron_affinity": 6.12}, "bottom": {"ionisation_energy": 8.4, "electron_affinity": 6.12}, "gap": 2.28}}, "the_crystal's_edges": {"r²SCAN+rVV10": {"top": {"ionisation_energy": 8.28, "electron_affinity": 6.18}, "bottom": {"ionisation_energy": 8.28, "electron_affinity": 6.18}, "gap": 2.1}, "one-shot HSE06": {"top": {"ionisation_energy": 9.13, "electron_affinity": 5.96}, "bottom": {"ionisation_energy": 9.13, "electron_affinity": 5.95}, "gap": 3.17}}}, "r²SCAN+rVV10_structure": {"about": "Coordinations are Hoppe's effective ones, with their weighted bond lengths. An anion's charge is Bader's, with its hydrogens'. A face's anions are those down to 1.2 Å under its outer layer of cations.", "space_group_within_0.05_A": "P2_1/c", "its_cut_leaves_two_like_faces": true, "the_crystal": {"coordination": 6.0, "bond_A": 2.063, "bader_charge_e": 2.59, "anions": ["8 O on 3 cations at 2.07 Å, -1.30 e"]}, "layers_of_cations_from_the_top": {"coordination": [4.8, 6.0, 6.0, 6.0, 6.0, 4.8], "bond_A": [2.041, 2.062, 2.063, 2.063, 2.062, 2.041], "bader_charge_e": [2.47, 2.59, 2.59, 2.59, 2.59, 2.47]}, "spacings_between_them_A": [2.626, 2.661, 2.599, 2.661, 2.626], "their_changes_from_the_crystal's_percent": [0.4, 1.8, -0.6, 1.8, 0.4], "each_face's_anions_and_any_foreign_ones_inside": {"top": ["2 O on 2 cations at 1.99 Å, -1.20 e", "2 O on 3 cations at 2.13 Å, -1.26 e"], "bottom": ["2 O on 2 cations at 1.99 Å, -1.20 e", "2 O on 3 cations at 2.13 Å, -1.26 e"]}, "cell_A": [[4.724, 0.0, 0.0], [0.0, 5.73, 0.0], [0.0, 0.0, 29.0]], "fractional_positions": {"O": "0.1893 0.7534 0.7578; 0.3106 0.2534 0.7578; 0.8034 0.1780 0.7021; 0.6964 0.6780 0.7021; 0.2049 0.4335 0.6632; 0.2949 0.9335 0.6632; 0.7098 0.3724 0.6067; 0.7899 0.8724 0.6067; 0.2812 0.6127 0.5752; 0.2185 0.1127 0.5752; 0.7646 0.1030 0.5146; 0.7350 0.6030 0.5146; 0.2646 0.3967 0.4854; 0.2350 0.8967 0.4854; 0.7812 0.8870 0.4248; 0.7184 0.3870 0.4248; 0.2097 0.1273 0.3933; 0.2898 0.6273 0.3933; 0.7047 0.0662 0.3368; 0.7948 0.5662 0.3368; 0.3033 0.3217 0.2979; 0.1962 0.8217 0.2979; 0.6889 0.7462 0.2422; 0.8105 0.2462 0.2422", "Sn": "0.0393 0.4727 0.7271; 0.4605 0.9727 0.7271; 0.5063 0.6507 0.6366; 0.9934 0.1507 0.6366; 0.4943 0.3335 0.5448; 0.0054 0.8335 0.5448; 0.9943 0.1662 0.4552; 0.5053 0.6662 0.4552; 0.0062 0.8490 0.3634; 0.4933 0.3490 0.3634; 0.5391 0.0270 0.2729; 0.9604 0.5270 0.2729"}}, "run_times": ["a crystal's r²SCAN+rVV10 relaxation in VASP, with steps from PET-MAD, 2 runs (6 to 12 atoms): 398 to 861 s each on 16 vCPUs (AMD EPYC).", "a search of the faces with the learned potential PET-MAD, 2 runs (36 atoms): 102 to 107 s each on 16 vCPUs (Intel Xeon).", "a film's r²SCAN+rVV10 relaxation in VASP, with steps from PET-MAD, 3 runs (36 atoms): 1,139 to 1,284 s each on 16 vCPUs (AMD EPYC).", "relaxations with the learned potential PET-MAD, 2 runs (36 atoms): 27 to 40 s each on 8 vCPUs (AMD EPYC, Intel Xeon).", "a film's single points in VASP, in r²SCAN+rVV10, r²SCAN, PBEsol and the LDA, with Bader's charges by critic2 (36 atoms): 1,100 s on 16 vCPUs (AMD EPYC).", "a film's one-shot HSE06 single point in VASP, after one in r²SCAN+rVV10 (36 atoms): 1,595 s on 16 vCPUs (Intel Xeon).", "a crystal's single points in VASP, in r²SCAN+rVV10, r²SCAN, PBEsol and the LDA, with Bader's charges by critic2, 3 runs (6 to 12 atoms): 265 to 864 s each on 16 vCPUs (AMD EPYC, Intel Xeon).", "a crystal's one-shot HSE06 single point in VASP, after one in r²SCAN+rVV10, 3 runs (6 to 12 atoms): 343 to 1,711 s each on 16 vCPUs (AMD EPYC, Intel Xeon)."]}